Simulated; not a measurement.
{"formula": "CrH", "space_group": "P6_3/mmc", "property": "the elastic constants, and the bulk, shear and Young's moduli, in a hybrid", "method": {"name": "small strains in a hybrid, starting from the crystal as relaxed in B3LYP", "program": "dft", "run_in": "B3LYP", "in_general": "The crystal is strained slightly along each independent direction, in the hybrid that relaxed it and its own magnetic order. Each cell's atoms are relaxed on a coarse k-mesh, and r²SCAN's change of stress on a fine one corrects for that, except in a magnetic or correlated insulator, or where a strain nearly closes r²SCAN's gap. The moduli are Hill's means at 0 K. The DFT code relaxes the crystal and each strained cell's atoms, and gives the stresses. Our own scripts combine them and fit the constants.", "caveats": ["Those differ slightly, which adds to the error of any difference between the runs, and can by itself fail a check."]}, "caution": "Some of these results are doubtful; see the notes after them.", "values": {"bulk_modulus_in_GPa": 85, "shear_modulus_in_GPa": 59, "Young's_modulus_in_GPa": 144}, "structure": {"cell": {"a": 2.95, "c": 4.755}, "sites": [["Cr", "2c", "1/3", "2/3", 0.25], ["H", "2a", 0, 0, 0]], "relaxed_in": "B3LYP", "starting_structure": "a calculated one from the Alexandria database"}, "notes_on_the_results": {"notes": ["The DFT code strained the relaxed crystal in B3LYP. Its largest moment is 3.05 μB. Its stresses are corrected for a coarse k-mesh by runs of r²SCAN. r²SCAN has next to no gap there, so a second coarse mesh checks that correction. With unscreened exchange a metal's shear constants may be further off.", "Elastic constants in GPa (atoms relaxed under strains of about 2%, x along a and y in the plane of a and b, averaged over magnetic domains): C₁₁ = 184, C₁₂ = 51.1, C₁₃ = 39.1, C₃₃ = 143, C₄₄ = 51.8.", "A polycrystal, by Hill's mean: bulk modulus 84.8 GPa, shear modulus 59.1 GPa, Young's modulus 144 GPa, Poisson's ratio 0.22.", "With 300 k-points on the coarse mesh in place of 250, the bulk and shear moduli are 84.8 and 54.7 GPa, and single strains' stiffnesses move by up to 3%.", "Held at B3LYP's lattice and not its own, and with its atoms relaxed, r²SCAN gives a bulk modulus of 64.6 GPa and a shear modulus of 65.4 GPa."], "on_the_method": {"caveats": ["The DFT code strained the relaxed crystal in B3LYP. Its largest moment is 3.05 μB. Its stresses are corrected for a coarse k-mesh by runs of r²SCAN.", "r²SCAN has next to no gap there, so a second coarse mesh checks that correction. With unscreened exchange a metal's shear constants may be further off.", "With 300 k-points on the coarse mesh in place of 250, the bulk and shear moduli are 84.8 and 54.7 GPa, and single strains' stiffnesses move by up to 3%."]}}, "run_times": {"this_calculation": ["r²SCAN relaxation in a fixed cell for the elastic constants, 7 runs (8 atoms, 4,186 k-points, spin-polarised): from 77 s (3 steps) to 9.5 min (4 steps) on 16 vCPUs, summing to 32 min.", "B3LYP relaxation in a fixed cell for the elastic constants, 7 runs (8 atoms, 250 k-points, spin-polarised): from 3.9 min (4 steps) to 16 min (6 steps) on 16 vCPUs, summing to 58 min.", "r²SCAN single point for the elastic constants, 13 runs (8 atoms, spin-polarised): from 9 s (250 k-points) to 13 s (300 k-points) on 4 vCPUs (Intel Xeon), summing to 2.5 min.", "r²SCAN single point for the elastic constants, 7 runs (8 atoms, 4,186 k-points, spin-polarised): 40 to 70 s each on 16 vCPUs, summing to 5.8 min.", "B3LYP single point for the elastic constants, 6 runs (8 atoms, 300 k-points, spin-polarised): 1.7 to 7.2 min each on 16 vCPUs, summing to 18 min.", "Together these used 30 vCPU-hours."]}}